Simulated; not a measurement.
{"formula": "ZrRhAl", "space_group": "Pnma", "property": "relaxed structure and formation energy", "method": {"name": "r²SCAN", "program": "dft", "known_error": "On alloys and other crystals with few anions or none in our tests, it missed measured formation enthalpies by 0.05 eV per atom and volumes by 1.5% on average. Its competing phases and elements may have used one too. Put on one zero, their energies agreed within 0.13 meV per atom in nine of ten, but about one magnetic run in fifty ended in another state."}, "notes": ["A learned potential took the relaxation's first steps, and DFT finished it. No distortion of lower symmetry was looked for, except any that an order of spins or orbitals brings, so the crystal may be unstable against one.", "The hull is built from a list of measured and predicted phases of these elements, in the same method. Most of those were relaxed by a learned potential and then loosely by DFT, which in a few left the potential's cell as it was.", "In our tests the cohesive energies of 22 transition metals missed by 0.4 eV per atom on average, and a compound carries its elements' errors in proportion.", "The states at the Fermi level are averaged over about 0.1 eV.", "The formation energy is relative to ω-Zr (lower in r²SCAN than its usual form), fcc Rh and fcc Al."], "values": {"formation_energy_eV_per_atom": -0.93, "energy_above_hull_meV_per_atom": 0, "cohesive_energy_eV_per_atom": 5.84, "band_gap_eV": 0.0, "states_at_fermi_level_per_eV_per_atom": 0.52, "unenhanced_sommerfeld_coefficient_mJ_per_K2_per_mol_of_atoms": 1.22, "density_g_per_cm3": 7.13, "volume_Å3_per_atom": 17.18, "magnetic_order": "none", "dimensions_of_bonding": 3, "is_polar": false, "nearest_neighbours_Å": {"Rh–Al": 2.54, "Zr–Rh": 2.59}, "neighbours": {"Zr": "5 Rh (1 at 2.59, 2 at 2.83 and 2 at 3.04 Å), 6 Al (1 at 2.96, 3 at 3.07 and 2 at 3.15 Å) and 4 Zr (2 at 3.36 and 2 at 3.48 Å)", "Rh": "4 Al (1 at 2.54, 1 at 2.55 and 2 at 2.60 Å) and 5 Zr (1 at 2.59, 2 at 2.83 and 2 at 3.04 Å)", "Al": "4 Rh (1 at 2.54, 1 at 2.55 and 2 at 2.60 Å), 6 Zr (1 at 2.96, 3 at 3.07 and 2 at 3.15 Å) and 2 Al at 2.97 Å"}, "shortest_distances_of_other_pairs_Å": {"Rh–Rh": 3.85}, "lowest_mixture_of_other_formulas": [{"formula": "Zr2RhAl3", "space_group": "P6_3/mmc", "share_of_atoms": 0.5, "formation_energy_eV_per_atom": -0.794, "structure_is_from": "Alexandria"}, {"formula": "Rh2ZrAl", "space_group": "I4/mmm", "share_of_atoms": 0.333, "formation_energy_eV_per_atom": -1.044, "structure_is_from": "OQMD"}, {"formula": "ZrRh", "space_group": "Pnma", "share_of_atoms": 0.167, "formation_energy_eV_per_atom": -0.871, "structure_is_from": "the Materials Project"}], "energy_above_that_mixture_meV_per_atom": -40}, "structure": {"cell": {"a": 6.401, "b": 4.299, "c": 7.491}, "sites": [["Zr", "4c", 0.0257, 0.25, 0.1812], ["Rh", "4c", 0.2483, 0.25, 0.8925], ["Al", "4c", 0.1419, 0.25, 0.5643]], "relaxed_in": "r²SCAN", "before_relaxation": {"source": "a calculated one from the Open Quantum Materials Database", "space_group": "Pnma", "cell": {"a": 6.426, "b": 4.309, "c": 7.548}, "sites": [["Zr", "4c", 0.0245, 0.25, 0.1816], ["Rh", "4c", 0.2497, 0.25, 0.8912], ["Al", "4c", 0.1444, 0.25, 0.5637]]}}, "notes_on_the_results": {"notes": ["Another structure of this formula, one built by analogy with a form of ZrRhGa, in space group P-62m, lies 12 meV per atom above the crystal.", "No lower state came from starting with parallel or opposed spins."]}, "run_times": {"relaxation_and_ground_state": ["The learned potential PET-MAD, first guess at the structure, which DFT may not use (12 atoms): 12 s on 4 vCPUs (AMD EPYC).", "r²SCAN single point, 9 runs (12 atoms): from 10 s (144 k-points, light settings) to 30 s (144 k-points, spin-polarised, light settings) on 4 vCPUs (AMD EPYC), summing to 2.8 min.", "r²SCAN single point, 3 runs (spin-polarised, light settings): from 10 s (12 atoms, 144 k-points) to 21 s (24 atoms, 72 k-points) on 16 vCPUs (AMD EPYC), summing to 49 s.", "r²SCAN relaxation (12 atoms, 200 k-points, 6 steps): 13 s on 16 vCPUs (AMD EPYC).", "r²SCAN single point with band energies (12 atoms, 224 k-points, bands at 210 k-points): 12 s on 16 vCPUs (AMD EPYC).", "Together these used 32 vCPU-minutes."]}}